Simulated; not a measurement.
{"formula": "RbHgF", "space_group": "P4/nmm", "property": "spin–orbit splittings at the band edges", "method": {"name": "r²SCAN with spin–orbit coupling", "program": "dft", "known_error": "In our tests on 11 semiconductors with no atom heavier than tellurium, r²SCAN's split-off energies were typically 5% under the measured ones (in Carrier and Wei, arXiv:cond-mat/0403409), while its gaps are usually too narrow, and its spin splittings have had only one test against measurement (Sakano et al., arXiv:1205.3005)."}, "notes": ["The bands, and so the gap, were made self-consistent with spin–orbit coupling, with no atom moved.", "The crystal has an inversion, which with time reversal keeps every level twofold, so no band's spins are split.", "Coordinates of k are in the reciprocal axes of the conventional cell.", "The remaining notes are on the crystal's structure and ground state.", "The gap in r²SCAN+rVV10 is typically 20 to 30% too narrow, by our tests.", "With spin–orbit coupling a gap in r²SCAN+rVV10 is usually too narrow, so it needn't be nearer the real one than the gap without."], "caution": "The crystal's structure or ground state is in some doubt; see the notes after the results.", "values": {"r²SCAN_gap_without_the_coupling_eV": 1.45, "r²SCAN_gap_with_the_coupling_eV": 1.33, "valence_top_at": "near k = (0.21, 0.21, 0)", "conduction_bottom_at": "M", "valence_spin_splitting_meV": 0, "valence_spin_splitting_coefficient_α_eV_Å": 0, "conduction_spin_splitting_meV": 0, "conduction_spin_splitting_coefficient_α_eV_Å": 0}, "structure": {"origin_choice": 2, "cell": {"a": 3.894, "c": 9.923}, "sites": [["Rb", "2c", 0.25, 0.25, 0.1461], ["Hg", "2c", 0.25, 0.25, 0.5802], ["F", "2c", 0.25, 0.25, 0.8701]], "relaxed_in": "r²SCAN+rVV10", "starting_structure": "a calculated one from the Alexandria database"}, "ground_state": {"method": "r²SCAN+rVV10", "program": "dft", "energy_above_hull_meV_per_atom": 102, "magnetic_order": "none"}, "notes_on_the_results": {"notes": ["Without the coupling, neither edge is a threefold level that lies clear of the other bands, so no split-off energy is given.", "The remaining notes are on the crystal's structure and ground state.", "The crystal's strongest bonds, judged by their lengths, formed layers before its relaxation, and now form a three-dimensional network."]}, "run_times": {"this_property": ["r²SCAN single point, 2 runs (6 atoms): 4 s (64 k-points) and 5 s (256 k-points) on 4 vCPUs (Intel Xeon).", "r²SCAN single point with band energies, 6 runs (6 atoms, 64 k-points): from 4 s (bands at 11 k-points) to 8 s (bands at 63 k-points) on 4 vCPUs (Intel Xeon), summing to 30 s.", "r²SCAN+SOC single point with band energies (6 atoms, 64 k-points, with a search for the band edges over many further k-points): 8 s on 16 vCPUs (Intel Xeon).", "Together these used 4.7 vCPU-minutes."]}}